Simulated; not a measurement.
{"subject": "Diffusion of one Al adatom on Ti(0001) under 3% of biaxial tension", "series": ["Adatoms on Ti(0001) under 3% of biaxial tension, in which the adatom changes", "Al adatoms on Ti(0001), under strain, in which the biaxial strain changes"], "substrate": "The cell has Ti₆₄ and one adatom, in 11.95 × 11.95 Å at 60°, and is 22.2 Å high. It was cut from the hcp crystal (a = 2.901 Å in PBEsol, and r²SCAN+rVV10's c/a of 1.580), with close-packed rows along x, and its lowest 32 atoms are held. In PBEsol the slab's moments of over 0.3 μB are of both signs. The clean slab was relaxed in each semilocal method, also from one random shake, which found nothing lower by over 0.02 eV. No other reconstruction was tried, whatever the real face does.", "method": {"PBEsol": "Plane-wave PAW in the DFT code, with a cutoff of 420 eV (the middle of a smooth one), 3 × 3 k-points centred on Γ, Gaussian smearing of 0.15 eV extrapolated to zero, and a dipole correction. Spin is collinear, with a free moment. Each site and saddle is converged to 0.03 eV/Å on DFT's own forces, and each saddle's DFT curvature along its path is negative or nearly zero, unless a doubt says otherwise. Forces had an SCF tolerance of 1e-6 eV an atom, which is looser than the default. Each energy had the default, and the program's search for lower electronic states. In a magnetic slab that search keeps the order of the slab's moments.", "r²SCAN+rVV10": "Converged in the same way at its own lattice constant (+0.9%), with a cutoff of 450 eV. PBEsol's points didn't give its barriers, so it had a search of its own, from those paths.", "RPBE": "Converged in the same way at its own lattice constant (+2.3%), with a cutoff of 420 eV. Its points began at PBEsol's, and it had no search of its own for other sites or paths.", "search": "The learned potential PET-MAD-S v1.6.0, corrected to this case's 15 PBEsol points, proposed the structures. From 6 unlike places it found 1 site and traced 1 path between sites, and 6 exchanges with one surface atom, of which DFT followed the lowest if it came within about 0.6 eV of the hops. Every energy here is DFT's, but which sites a saddle joins, and the stability of each point in other directions, rest on that corrected potential. An exchange that DFT didn't follow can still end far below the adatom's lowest site.", "left_out": "The energies have no zero-point or thermal part, and no spin–orbit coupling. The cell is neutral, and the surface has no defects but those named."}, "known_errors": ["No measurement on a strained, capped, alloyed or partly covered metal was compared. Against 87 measured barriers on flat faces, mostly of metals, r²SCAN+rVV10's median error is 26% (0.08 eV), more often too high than too low, which misses our mark of 20%. Between cases that share an adatom or a substrate and differ by over 0.1 eV, it has the right order in 169 of 186 pairs, with a mean error of 47% of the mean difference. The measurements have errors too, and those of different laboratories sometimes differ severalfold. On the 67 that all three have, the median errors are 25% in r²SCAN+rVV10, 26% in PBEsol and 19% in RPBE.", "Against 26 measured adsorption energies of metal atoms, nearly all on metals, r²SCAN+rVV10's median error is 26% (0.53 eV; always guessing the measured median gives 15%), and it binds too strongly in 21. That misses our mark of 10%.", "A harder search from other starts, begun on another potential, was made for 24 random cases of this sort. It changed none of 31 barriers by over 0.03 eV, and 2 more had a value in only one of the searches. Rearranged structures are only met by chance, and it met one over 0.1 eV below the usual search's lowest in 1 of those cases. In one its lowest site was 1.6 eV (20%) higher.", "In 15 random cases on flat metals, two more layers with a finer k-mesh and more vacuum changed barriers by a mean of 0.01 eV (2% of their mean size) and at most 0.03 eV, and adsorption energies by a mean of 0.04 eV (1% or less of their mean size) and at most 0.14 eV. In 1 case the larger cell gave no barrier. In one more the two cells' lowest sites were unlike structures, 2.8 eV apart.", "In 11 random cases on flat metals, a wider cell changed barriers by a mean of 0.01 eV (3% of their mean size) and at most 0.07 eV, and adsorption energies by a mean of 0.04 eV (1% of their mean size) and at most 0.11 eV. In one more the two cells' lowest sites were unlike structures, 1.1 eV apart."], "meanings": "An adsorption energy is from the clean slab and the free atom, and is negative where the atom binds. A barrier for hopping is the highest saddle on the lowest route that was found from the adatom's lowest site to a copy of it, less that site's energy. A structure counts as rearranged, and not as a site, if an atom of the slab has left its place, or if the adatom lies over 2 Å below where it would touch the slab from above (by covalent radii).", "doubts": ["Some of these results are doubtful; see the notes after them."], "energies_eV": {"barrier for hopping, in the easiest direction": {"PBEsol": 0.076, "r²SCAN+rVV10": 0.031, "RPBE": 0.112}, "adsorption energy": {"PBEsol": -3.825, "r²SCAN+rVV10": -3.556, "RPBE": -3.179}}, "agreement_between_methods": ["The barrier for hopping spans 0.081 eV among these 3 methods, or 111% of their mean size.", "The adsorption energy spans 0.646 eV among these 3 methods, or 18% of their mean size.", "They agree on the sign of each energy that more than one of them gives."], "rates_per_second": {"about": "At 25, 100, 250 and 400 °C, for crossing one copy of that saddle from the site that its barrier counts from, by transition-state theory with no tunnelling or recrossing. Every method takes PBEsol's prefactors, which treat the adatom alone, on a held slab, as a quantum harmonic oscillator. The prefactors haven't been checked against measurements, and an error of 0.1 eV in a barrier changes a rate 49-fold at 25 °C and 5.6-fold at 400 °C.", "hopping, in the easiest direction": {"prefactor": "4.6e12, 4.6e12, 4.5e12, 4.5e12 (from vibrations of 4.0, 4.0 and 7.7 THz at the site, and 3.5 and 7.8 THz across the saddle)", "note": "The barrier is under 3 kT from 25 °C in PBEsol and r²SCAN+rVV10, and from 250 °C in RPBE. The motion is then no longer by separate hops, and the rate is only a scale.", "PBEsol": "2.4e11, 4.3e11, 8.4e11, 1.2e12", "r²SCAN+rVV10": "1.4e12, 1.7e12, 2.3e12, 2.7e12", "RPBE": "5.9e10, 1.4e11, 3.8e11, 6.6e11", "fastest_over_slowest": "23, 12, 6, 4"}}, "routes_in_PBEsol": {"barrier for hopping, in the easiest direction": "Routes of this height span the whole plane. On the corrected potential one of them has 1 move, of 3.0 Å, and advances by (3.0, 0.0) Å."}, "sites_and_saddles_in_PBEsol": {"lowest site": {"place": "an hcp hollow (above an atom of the second layer)", "nearest_neighbours_A": "3 Ti at 2.65", "height_over_the_clean_slab's_outermost_atom_A": 1.93, "most_displaced_atom_of_the_slab": "Ti, by 0.13 Å", "adatom's_Hirshfeld_moment_muB_along_the_top_layer's": -0.02, "change_in_the_work_function_eV": -0.05, "atoms_around_the_adatom_A": "Al 0.00 0.00 0.00; Ti 0.00 1.70 -2.03; Ti -1.47 -0.85 -2.03; Ti 1.47 -0.85 -2.03; Ti 2.94 1.70 -1.81; Ti -2.94 1.70 -1.81; Ti 0.00 -3.40 -1.81; Ti 0.00 0.00 -4.16"}, "saddle of the hop": {"energy_over_the_lowest_site_eV": 0.076, "place": "0.5 Å from an fcc hollow (above no atom of the second layer)", "nearest_neighbours_A": "1 Ti at 2.54, 1 Ti at 2.75, 1 Ti at 2.76", "height_over_the_clean_slab's_outermost_atom_A": 1.94, "most_displaced_atom_of_the_slab": "Ti, by 0.28 Å", "adatom's_Hirshfeld_moment_muB_along_the_top_layer's": -0.01, "change_in_the_work_function_eV": -0.05, "adatom's_rough_share_of_the_motion_along_the_path": 0.74, "atoms_around_the_adatom_A": "Al 0.00 0.00 0.00; Ti 0.01 -1.24 -2.21; Ti -1.44 1.30 -1.95; Ti 1.46 1.30 -1.95; Ti -2.85 -1.16 -1.82; Ti 2.87 -1.16 -1.82"}}, "in_the_other_searches": {"r²SCAN+rVV10": {"lowest site": {"place": "0.8 Å from an hcp hollow (above an atom of the second layer)", "nearest_neighbours_A": "1 Ti at 2.48, 2 Ti at 2.82", "size_of_the_adatom's_moment_muB": 0.23}, "saddle of the easiest hop": {"place": "0.6 Å from the site atop an atom", "nearest_neighbours_A": "1 Ti at 2.43", "size_of_the_adatom's_moment_muB": 0.22}}}, "clean_surface": {"work_function_eV": {"PBEsol": 4.32, "r²SCAN+rVV10": 3.99, "RPBE": 3.9}, "top_layer's_d_band_centre_from_the_Fermi_level_eV": {"PBEsol": {"Ti": 1.0}}, "largest_Hirshfeld_moment_of_an_atom_muB": {"PBEsol": 0.96, "r²SCAN+rVV10": 1.79, "RPBE": 1.29}}, "free_atom": {"moment_muB": {"PBEsol": 1.0, "r²SCAN+rVV10": 1.0, "RPBE": 1.0}}, "notes_on_the_results": {"doubts": ["For the lowest site, the program warned in PBEsol that it couldn't confirm the electronic state as the lowest."]}, "run_times": ["r²SCAN+rVV10 relaxation of a bulk metal in the DFT code (2 atoms): 12 s on 8 vCPUs (AMD EPYC).", "r²SCAN+rVV10 relaxation of a clean slab (64 atoms): 1,279 s on 16 vCPUs (AMD EPYC).", "PBEsol relaxation of a bulk metal in the DFT code (2 atoms): 9 s on 8 vCPUs (AMD EPYC).", "PBEsol relaxation of a clean slab, 2 runs (64 atoms): 198 to 761 s each on 16 vCPUs (Intel Xeon).", "search for sites and paths on the learned potential PET-MAD-S v1.6.0 (65 atoms): 261 s on 8 vCPUs (Intel Xeon).", "PBEsol single points that steer the search in the DFT code, 4 runs (65 atoms): 13 to 23 s each on one H100.", "search for sites and paths on the learned potential PET-MAD-S v1.6.0, corrected to the DFT points so far, 5 runs (65 atoms): 99 to 458 s each on 8 vCPUs (AMD EPYC, Intel Xeon).", "PBEsol points that settle a minimum, and its search for lower states, in the DFT code, 2 runs (65 atoms): 97 to 120 s each on one H100.", "PBEsol points that settle a saddle, and its search for lower states, in the DFT code, 2 runs (65 atoms): 44 to 57 s each on one H100.", "PBEsol single point of a clean slab, with the search for lower states, in the DFT code (64 atoms): 984 s on 16 vCPUs (AMD EPYC 9755).", "PBEsol states of a free atom in the DFT code (1 atoms): 65 s on 8 vCPUs (AMD EPYC).", "PBEsol single points for the adatom's vibrations in the DFT code, 2 runs (65 atoms): 29 s each on one H100.", "r²SCAN+rVV10 single point of a clean slab, with the search for lower states, in the DFT code (64 atoms): 463 s on 16 vCPUs (AMD EPYC).", "r²SCAN+rVV10 states of a free atom in the DFT code (1 atoms): 222 s on 8 vCPUs (AMD EPYC).", "r²SCAN+rVV10 points that settle a minimum, and its search for lower states, in the DFT code, 2 runs (65 atoms): 59 to 75 s each on one H100.", "r²SCAN+rVV10 points that settle a saddle, and its search for lower states, in the DFT code, 2 runs (65 atoms): 58 to 81 s each on one H100.", "RPBE relaxation of a bulk metal in the DFT code (2 atoms): 9 s on 8 vCPUs (AMD EPYC).", "RPBE relaxation of a clean slab, 2 runs (64 atoms): 195 to 349 s each on 16 vCPUs (AMD EPYC, AMD EPYC 9755).", "RPBE single point of a clean slab, with the search for lower states, in the DFT code (64 atoms): 366 s on 16 vCPUs (AMD EPYC).", "RPBE states of a free atom in the DFT code (1 atoms): 41 s on 8 vCPUs (AMD EPYC).", "RPBE points that settle a minimum, and its search for lower states, in the DFT code, 2 runs (65 atoms): 40 to 71 s each on one H100.", "RPBE points that settle a saddle, and its search for lower states, in the DFT code (65 atoms): 46 s on one H100."]}